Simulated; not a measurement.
{"formula": "Sc6RhSn2", "space_group": "P-62m", "property": "plasma frequency and Fermi velocity", "method": {"name": "r²SCAN", "program": "The DFT code and BoltzTraP2 26.3.1", "known_error": "In our tests on 28 metals, its plasma frequencies missed the measured ones by 13% in the median and were mostly too high, most of all in the magnets Fe and FeSn, at 1.7 and 2.6 times the measured."}, "notes": ["BoltzTraP2 interpolated the bands from 120 irreducible k-points. The sums over the Fermi surface are at 300 K, without spin–orbit coupling. The plasma frequency is Drude's, unscreened. All electrons are taken to have one mean free path λ, which isn't calculated. Correlations that make electrons heavier are left out.", "These are the figures of the magnetic order that is given, and can change much with that order.", "The remaining notes are on the crystal's structure and ground state.", "r²SCAN can give a metal moments that are too large, or that the real one lacks, and can choose the wrong order."], "values": {"plasma_frequency_eV": 2.8, "rms_fermi_velocity_1e5_m_per_s": 3.23, "resistivity_times_mean_free_path_1e-16_ohm_m2": 22.8, "lowest_plasma_frequency_eV": 1.47, "highest_plasma_frequency_eV": 4.37, "resistivity_times_mean_free_path_along_best_axis_1e-16_ohm_m2": 9.98, "resistivity_times_mean_free_path_along_worst_axis_1e-16_ohm_m2": 63.3, "spin_polarisation_of_current_percent": 15}, "structure": {"cell": {"a": 7.99, "c": 3.654}, "sites": [["Sc", "3f", 0.3936, 0, 0], ["Sc", "3g", 0.757, 0, 0.5], ["Rh", "1a", 0, 0, 0], ["Sn", "2d", "1/3", "2/3", 0.5]], "relaxed_in": "r²SCAN", "starting_structure": "a calculated one from the Alexandria database"}, "ground_state": {"method": "r²SCAN", "program": "dft", "energy_above_hull_meV_per_atom": 32, "magnetic_order": "ferromagnetic"}, "notes_on_the_results": {"notes": ["The plasma frequency is 1.47 eV in the ab plane and 4.37 along c, with a root mean square of 2.80.", "The resistivity times λ is 63.3 × 10⁻¹⁶ Ω m² in the ab plane and 9.98 along c, with a harmonic mean of 22.8.", "The mean plasma frequency is 2.12 eV for the majority spin and 1.83 eV for the minority spin, which add in squares. In these sums the two spins have 0.45 and 0.19 states per eV and atom, with root-mean-square velocities of 2.92 and 3.85 × 10⁵ m/s. With one relaxation time, the current's spin polarisation is 15%, in favour of the majority spin."]}, "run_times": {"this_property": ["r²SCAN single point with band energies, 3 runs (9 atoms, 672 k-points, spin-polarised): from 25 s (bands at 49 k-points) to 51 s (bands at 320 k-points) on 16 vCPUs (AMD EPYC), summing to 1.9 min.", "BoltzTraP2, band interpolation and Boltzmann transport, 2 runs (9 atoms, 15 bands): 5 s (49 irreducible k-points) and 5 s (120 irreducible k-points) on 4 vCPUs (AMD EPYC).", "Together these used 32 vCPU-minutes."]}}